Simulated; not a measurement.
{"material": "amorphous SiO₂/largely crystalline HfO₂ with an oxide layer of 75% In and 25% V", "family": "dipole layers between amorphous silica and largely crystalline hafnia", "design": {"dopant": "In", "codopant": "V", "share": 25}, "added_cations_1e14_per_cm2": {"In": 5.44, "V": 1.81}, "method": "Learned potentials made this structure. NEP89 quenched the two films, and PET-MAD relaxed them, and then, with every mass set to 25 u, melted the middle of the stack at 5000 K, held it at 3200 K for 4.5 ps, cooled it to 1400 K in 9 ps and then to 100 K, and relaxed it. r²SCAN at 500 eV (PAW, Γ point, dipole correction) then relaxed it for up to 12 steps, towards 0.12 eV/Å. Atoms tagged 0 stayed where the potentials put them, and those tagged 2 moved as one body. The undoped stacks' and crystalline oxides' values were calculated beforehand in the DFT code, with the same PAW files. A threshold shift is the vacuum step of a blank, which is the same stack with a layer of HfO₂, less this stack's.", "check_against_measurements": "This method missed its check: for six elements, differences between mean shifts were 0.32 V off, where 0.25 was allowed and predicting no change gives 0.44. That supports a large change's direction, and not its size. The other quantities are unchecked. No measured shift was compared for In. No measured shift was compared for V.", "limits": "There is no silicon channel, gate metal or fixed charge, and the layer was put at the interface by hand. The potentials have no explicit long-range electrostatics. PET-MAD's energies favour large dipoles more than r²SCAN's do, so it probably exaggerates differences between layers. The slab's free faces can set its gap. The melt's height is fixed by an assumed volume for each oxide, which the added thickness mostly repeats.", "note": "This is one small glass. Its step scatters from glass to glass by 0.6 to 1.2 V, depending on the layer, so only the mean of many is a prediction. A state's shares are as the DFT code divides it among the atoms, and another division would give other shares.", "zero_of_the_shifts": "The blank only adds HfO₂ to HfO₂, which should shift nothing, yet its vacuum step lies 0.26 ± 0.05 V from that of the stack with no layer, for an unknown cause. So the zero of these shifts is unsure by about that much, and those from the blank were mostly more negative than the measured ones. This layer's mean shift is negative from the blank and positive from the stack with no layer, so the calculation doesn't show which way it moves a threshold.", "threshold_shift_of_all_cells_V": {"mean": -0.093, "standard_error": 0.066, "cells": 123, "mean_from_the_stack_with_no_layer": 0.174}, "r2SCAN": {"vacuum_step_hafnia_less_silica_eV": -0.157, "slab_gap_eV": 2.649, "highest_filled_state_shares": {"O": 0.94, "Si": 0.0, "Hf": 0.06, "V": 0.0, "In": 0.0}, "lowest_empty_state_shares": {"O": 0.5, "Si": 0.03, "Hf": 0.02, "V": 0.15, "In": 0.29}, "threshold_shift_V": -1.47, "largest_force_left_eV_per_angstrom": 0.078, "dopants": {"In": {"effective_coordination_number": 4.19, "oxygen_bond_angstrom": 2.088, "share_of_its_oxygens_on_Si": 0.24, "share_of_its_oxygens_on_Hf": 0.57}, "V": {"effective_coordination_number": 3.87, "oxygen_bond_angstrom": 1.706, "share_of_its_oxygens_on_Si": 0.12, "share_of_its_oxygens_on_Hf": 0.5}}, "Si_O_Si_bridges": 45, "oxygens_on_one_Si": 6, "O_O_bonds": 0}, "structure_from_the_learned_potentials": {"cell_angstrom": [10.5, 10.5, 30.0], "elements": "O O O Si O Si Si Si O O O O O O Si O Si Si O O O O O O Si O Si O O Si Si Si O Si O O O Si Si O O O O O O O O Si O O O Si O Si O O O O O O Si O Si O Si O Si O Si O Si O O O O O O O Hf O O O O O O Hf Hf Hf O Hf O Hf O O Hf O O O O O O O O O O Hf O O Hf O O O O Hf O Hf Hf O O O O Hf O Hf O O Hf O O O Hf Hf O O Hf Hf Hf Hf O Hf Hf O O Hf O O V In O O O O In In In In O O O In O O O O O V", "tags": "1010001111111110011110001100010101011111001110111010111000000010011100001121121121221222111112221212112112221122111122222121122111112122222122211111111111111111111111", "positions_angstrom": [[5.123, 7.887, 11.723], [4.009, 0.845, 6.073], [1.174, 1.636, 12.135], [4.506, 9.771, 6.188], [3.148, 3.468, 6.54], [2.521, 4.906, 7.136], [3.238, 4.949, 10.088], [9.518, 2.928, 9.49], [6.095, 2.163, 13.958], [9.661, 6.192, 11.555], [9.757, 2.284, 14.297], [10.225, 9.422, 12.358], [1.836, 5.588, 10.616], [7.94, 8.215, 12.45], [5.12, 0.962, 13.65], [4.399, 2.02, 8.433], [7.486, 9.611, 6.379], [4.237, 2.062, 10.042], [5.001, 10.356, 14.853], [3.328, 0.863, 10.689], [7.967, 0.261, 11.514], [7.993, 0.663, 6.238], [10.472, 0.589, 6.622], [8.596, 8.468, 5.965], [6.392, 0.444, 11.118], [3.93, 7.439, 14.763], [9.773, 7.464, 6.521], [3.448, 8.718, 5.476], [9.188, 4.302, 8.65], [2.529, 0.751, 12.094], [3.411, 1.947, 7.135], [8.199, 6.588, 12.169], [0.634, 7.739, 5.631], [0.327, 2.882, 11.516], [2.069, 1.305, 7.794], [2.262, 9.66, 12.382], [1.257, 7.1, 12.694], [8.773, 9.35, 11.643], [0.744, 5.785, 11.818], [9.184, 2.807, 11.119], [2.666, 6.396, 6.428], [0.243, 10.16, 9.018], [8.938, 8.726, 10.165], [3.439, 3.388, 10.501], [0.66, 4.241, 12.371], [9.349, 5.873, 6.448], [5.918, 9.916, 10.022], [1.097, 8.586, 12.01], [1.014, 8.198, 10.424], [8.902, 1.745, 8.516], [5.748, 1.885, 10.721], [9.834, 4.478, 7.162], [4.546, 5.614, 10.714], [7.647, 6.508, 15.211], [0.64, 2.924, 9.871], [1.863, 9.152, 7.317], [10.144, 7.732, 8.098], [6.03, 9.548, 5.606], [9.42, 3.087, 6.356], [0.948, 4.583, 7.31], [9.185, 1.55, 6.916], [3.348, 5.159, 8.494], [5.618, 6.8, 10.664], [7.209, 9.273, 7.942], [2.166, 7.961, 6.202], [7.072, 6.169, 11.092], [10.348, 8.648, 9.387], [7.959, 6.029, 13.666], [1.078, 0.036, 7.678], [4.611, 9.432, 7.785], [5.838, 8.989, 8.74], [5.655, 7.423, 9.128], [4.359, 9.9, 19.768], [3.099, 7.038, 20.273], [1.653, 4.26, 24.471], [4.214, 1.61, 17.443], [9.495, 9.95, 18.084], [4.092, 0.751, 24.521], [8.159, 1.042, 18.039], [6.843, 5.303, 15.89], [1.688, 2.513, 22.514], [6.294, 0.237, 18.314], [1.652, 0.76, 24.468], [6.904, 7.754, 24.472], [0.33, 0.678, 20.906], [5.529, 4.254, 22.998], [0.281, 4.256, 22.996], [8.197, 6.003, 24.096], [0.549, 4.222, 20.817], [4.778, 1.338, 19.386], [6.523, 5.797, 18.846], [7.464, 6.217, 20.531], [2.608, 4.842, 19.091], [4.094, 4.253, 24.522], [5.529, 0.752, 22.999], [9.342, 0.756, 24.524], [9.029, 6.846, 16.027], [1.69, 9.504, 22.514], [2.97, 2.204, 19.666], [9.345, 4.255, 24.521], [9.37, 2.253, 19.329], [0.475, 7.813, 20.916], [9.66, 2.508, 22.706], [1.057, 2.532, 17.958], [8.239, 4.397, 20.773], [8.196, 9.502, 24.097], [9.666, 9.508, 22.708], [4.412, 2.502, 22.708], [6.548, 9.338, 20.075], [5.336, 4.554, 20.859], [6.939, 6.005, 22.512], [9.664, 6.005, 22.702], [8.192, 0.192, 20.123], [2.994, 3.272, 17.729], [5.774, 7.55, 20.837], [6.815, 4.239, 17.569], [8.194, 2.505, 24.098], [4.414, 9.502, 22.706], [6.94, 9.499, 22.515], [6.904, 4.257, 24.468], [1.654, 7.753, 24.465], [0.864, 2.408, 19.966], [1.69, 6.001, 22.509], [6.197, 9.365, 16.737], [4.036, 6.687, 17.49], [4.414, 6.002, 22.705], [0.278, 0.758, 22.998], [5.96, 0.9, 20.96], [2.638, 2.845, 15.767], [1.296, 9.524, 19.118], [9.9, 9.468, 20.085], [7.818, 2.509, 20.647], [9.346, 7.753, 24.518], [8.358, 8.043, 20.34], [0.281, 7.754, 22.993], [5.532, 7.752, 22.998], [2.945, 6.002, 24.094], [2.944, 2.504, 24.097], [4.094, 7.752, 24.522], [4.515, 5.699, 19.461], [2.945, 9.501, 24.096], [6.938, 2.503, 22.515], [6.901, 0.753, 24.468], [1.343, 6.017, 20.211], [1.663, 7.791, 16.355], [7.925, 2.66, 16.779], [3.38, 7.711, 16.366], [0.743, 9.441, 17.138], [4.036, 9.28, 16.832], [6.678, 2.582, 19.041], [0.32, 6.519, 18.506], [6.738, 7.92, 15.176], [0.57, 2.582, 15.796], [5.363, 8.354, 13.615], [7.911, 1.85, 14.858], [3.25, 0.73, 15.86], [4.81, 4.178, 17.936], [6.666, 8.35, 18.265], [7.683, 0.113, 16.128], [2.683, 9.053, 20.565], [3.544, 1.291, 13.298], [1.249, 0.392, 15.808], [0.411, 4.713, 16.312], [8.787, 4.926, 17.955], [5.667, 10.441, 12.504], [9.97, 5.785, 17.18]]}, "structure_after_r2SCAN": {"cell_angstrom": [10.5, 10.5, 30.0], "elements": "O O O Si O Si Si Si O O O O O O Si O Si Si O O O O O O Si O Si O O Si Si Si O Si O O O Si Si O O O O O O O O Si O O O Si O Si O O O O O O Si O Si O Si O Si O Si O Si O O O O O O O Hf O O O O O O Hf Hf Hf O Hf O Hf O O Hf O O O O O O O O O O Hf O O Hf O O O O Hf O Hf Hf O O O O Hf O Hf O O Hf O O O Hf Hf O O Hf Hf Hf Hf O Hf Hf O O Hf O O V In O O O O In In In In O O O In O O O O O V", "tags": "1010001111111110011110001100010101011111001110111010111000000010011100001121121121221222111112221212112112221122111122222121122111112122222122211111111111111111111111", "positions_angstrom": [[5.086, 7.895, 11.712], [4.009, 0.845, 6.073], [0.996, 1.537, 12.088], [4.506, 9.771, 6.188], [3.148, 3.468, 6.54], [2.521, 4.906, 7.136], [3.172, 4.942, 10.09], [9.484, 2.93, 9.488], [5.819, 2.108, 14.026], [9.561, 6.112, 11.636], [9.44, 2.21, 14.301], [10.148, 9.367, 12.378], [1.746, 5.54, 10.613], [7.89, 8.147, 12.456], [4.854, 0.918, 13.672], [4.399, 2.02, 8.433], [7.486, 9.611, 6.379], [4.162, 2.038, 10.042], [4.618, 10.289, 14.834], [3.19, 0.848, 10.618], [7.835, 0.21, 11.642], [7.993, 0.663, 6.238], [10.472, 0.589, 6.622], [8.596, 8.468, 5.965], [6.271, 0.398, 11.199], [3.54, 7.363, 14.71], [9.773, 7.464, 6.521], [3.448, 8.718, 5.476], [9.188, 4.302, 8.65], [2.387, 0.714, 12.025], [3.411, 1.947, 7.135], [8.081, 6.523, 12.214], [0.634, 7.739, 5.631], [0.234, 2.847, 11.517], [2.069, 1.305, 7.794], [2.186, 9.612, 12.332], [1.185, 7.048, 12.689], [8.684, 9.314, 11.681], [0.657, 5.728, 11.834], [9.103, 2.807, 11.094], [2.666, 6.396, 6.428], [0.243, 10.16, 9.018], [8.871, 8.787, 10.16], [3.384, 3.38, 10.484], [0.604, 4.179, 12.386], [9.349, 5.873, 6.448], [5.898, 9.907, 10.028], [1.008, 8.531, 12.014], [0.916, 8.152, 10.427], [8.902, 1.745, 8.516], [5.636, 1.839, 10.775], [9.834, 4.478, 7.162], [4.452, 5.64, 10.727], [7.315, 6.428, 15.214], [0.594, 2.912, 9.88], [1.863, 9.152, 7.317], [10.144, 7.732, 8.098], [6.03, 9.548, 5.606], [9.42, 3.087, 6.356], [0.948, 4.583, 7.31], [9.185, 1.55, 6.916], [3.348, 5.159, 8.494], [5.561, 6.793, 10.663], [7.209, 9.273, 7.942], [2.166, 7.961, 6.202], [6.996, 6.125, 11.081], [10.282, 8.665, 9.392], [7.725, 5.96, 13.684], [1.078, 0.036, 7.678], [4.611, 9.432, 7.785], [5.838, 8.989, 8.74], [5.655, 7.423, 9.128], [3.938, 9.79, 19.768], [2.682, 6.939, 20.276], [1.202, 4.138, 24.472], [3.809, 1.504, 17.454], [9.068, 9.835, 18.092], [3.641, 0.628, 24.522], [7.755, 0.94, 18.062], [6.498, 5.222, 15.88], [1.237, 2.391, 22.516], [5.888, 0.121, 18.313], [1.201, 0.637, 24.469], [6.454, 7.632, 24.473], [-0.082, 0.552, 20.907], [5.079, 4.132, 22.999], [-0.17, 4.134, 22.997], [7.747, 5.881, 24.097], [0.126, 4.11, 20.815], [4.369, 1.234, 19.389], [6.123, 5.679, 18.864], [7.057, 6.109, 20.553], [2.21, 4.734, 19.112], [3.644, 4.13, 24.523], [5.078, 0.63, 23.0], [8.892, 0.633, 24.525], [8.674, 6.782, 16.06], [1.239, 9.382, 22.515], [2.567, 2.104, 19.665], [8.894, 4.132, 24.523], [8.962, 2.145, 19.368], [0.033, 7.683, 20.919], [9.21, 2.385, 22.707], [0.657, 2.436, 17.971], [7.8, 4.279, 20.791], [7.745, 9.38, 24.098], [9.215, 9.386, 22.709], [3.962, 2.38, 22.71], [6.118, 9.223, 20.081], [4.88, 4.425, 20.858], [6.489, 5.883, 22.514], [9.213, 5.883, 22.704], [7.769, 0.07, 20.125], [2.601, 3.184, 17.742], [5.343, 7.412, 20.82], [6.426, 4.148, 17.568], [7.744, 2.382, 24.1], [3.964, 9.379, 22.707], [6.49, 9.377, 22.516], [6.453, 4.134, 24.47], [1.203, 7.631, 24.466], [0.451, 2.298, 19.982], [1.24, 5.879, 22.511], [5.8, 9.257, 16.754], [3.595, 6.558, 17.439], [3.964, 5.88, 22.707], [-0.172, 0.636, 23.0], [5.546, 0.781, 20.96], [2.263, 2.724, 15.771], [0.865, 9.386, 19.112], [9.481, 9.346, 20.096], [7.392, 2.393, 20.667], [8.895, 7.63, 24.519], [7.925, 7.935, 20.34], [-0.17, 7.632, 22.995], [5.082, 7.63, 23.0], [2.494, 5.88, 24.095], [2.494, 2.382, 24.098], [3.644, 7.63, 24.523], [4.112, 5.6, 19.478], [2.495, 9.379, 24.097], [6.487, 2.381, 22.517], [6.45, 0.631, 24.47], [0.937, 5.903, 20.235], [1.254, 7.688, 16.313], [7.57, 2.568, 16.802], [2.967, 7.598, 16.324], [0.301, 9.303, 17.131], [3.642, 9.157, 16.801], [6.277, 2.472, 19.036], [-0.058, 6.436, 18.511], [6.394, 7.828, 15.157], [0.196, 2.485, 15.842], [4.99, 8.294, 13.638], [7.619, 1.731, 14.898], [2.858, 0.618, 15.879], [4.42, 4.08, 17.916], [6.222, 8.221, 18.266], [7.291, 0.014, 16.144], [2.257, 8.949, 20.566], [3.337, 1.318, 13.215], [0.854, 0.276, 15.838], [0.034, 4.625, 16.33], [8.398, 4.844, 17.968], [5.47, 10.406, 12.54], [9.593, 5.696, 17.199]]}, "run_times": ["melt and quench of 2 cells with the learned potential PET-MAD, 64 runs (166 atoms): 2,128 to 5,548 s each on 4 vCPUs (AMD EPYC, Intel Xeon).", "r²SCAN relaxation, 127 runs (166 atoms): 118 to 1,987 s each on 16 vCPUs (AMD EPYC, Intel Xeon).", "HSE06 single point, 4 runs (166 atoms): 522 to 996 s each on 16 vCPUs (AMD EPYC, Intel Xeon)."]}